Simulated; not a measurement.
{"formula": "RbSc(CO3)2", "space_group": "C2/c", "property": "relaxed structure and formation energy", "method": {"name": "r²SCAN", "program": "dft", "known_error": "On oxides and halides in our tests, it missed measured formation enthalpies by 0.07 eV per atom and volumes by 1% on average. Its competing phases and elements may have used any of our builds. Put on one zero, their energies agreed within 0.13 meV per atom in nine of ten, but about one magnetic run in fifty ended in another state."}, "notes": ["A learned potential took the relaxation's first steps, and DFT finished it. No distortion of lower symmetry was looked for, except any that an order of spins or orbitals brings, so the crystal may be unstable against one.", "The hull is built from a list of measured and predicted phases of these elements, in the same method. Most of those were relaxed by a learned potential and then loosely by DFT, which in a few left the potential's cell as it was.", "In our tests the cohesive energies of 22 transition metals missed by 0.4 eV per atom on average, and a compound carries its elements' errors in proportion.", "A label such as O1 counts that element's sites, in the structure's order.", "The formation energy is relative to bcc Rb, hcp Sc (ferromagnetic in r²SCAN, unlike the real metal; the moments lower that metal by about 40 meV per Sc atom), graphite and O₂ molecules.", "The gap in r²SCAN is typically 20 to 30% too narrow, by our tests."], "structure": {"cell": {"a": 8.587, "b": 9.525, "c": 6.959, "beta": 110.31}, "sites": [["Rb", "4e", 0, 0.1003, 0.25], ["Sc", "4e", 0, 0.6635, 0.25], ["C", "8f", 0.2052, 0.3921, 0.2116], ["O", "8f", 0.086, 0.3362, 0.0655], ["O", "8f", 0.1559, 0.1727, 0.7103], ["O", "8f", 0.1881, 0.4877, 0.7844]], "relaxed_in": "r²SCAN", "before_relaxation": {"source": "a calculated one from the Alexandria database", "space_group": "C2/c", "cell": {"a": 8.72, "b": 9.591, "c": 7.157, "beta": 110.37}, "sites": [["Rb", "4e", 0, 0.105, 0.25], ["Sc", "4e", 0, 0.6647, 0.25], ["C", "8f", 0.2066, 0.3927, 0.2048], ["O", "8f", 0.0927, 0.3334, 0.059], ["O", "8f", 0.1542, 0.1695, 0.7105], ["O", "8f", 0.184, 0.4864, 0.7709]]}}, "values": {"formation_energy_eV_per_atom": -2.254, "energy_above_hull_meV_per_atom": 11, "cohesive_energy_eV_per_atom": 5.96, "band_gap_eV": 4.27, "gap_is_direct": false, "least_direct_gap_eV": 4.57, "density_g_per_cm3": 3.12, "volume_Å3_per_atom": 13.35, "magnetic_order": "none", "dimensions_of_bonding": 3, "is_polar": false, "nearest_neighbours_Å": {"C–O": 1.28, "Sc–O": 2.06, "Rb–O": 2.81}, "neighbours": {"Rb": "12 O (8 at 2.81 to 3.09 and 4 at 3.58 to 3.59 Å) and 4 C (2 at 3.15 and 2 at 3.35 Å) [2 more C at 3.72 Å]", "Sc": "6 O (2 at 2.06, 2 at 2.11 and 2 at 2.14 Å) [ScO₆ octahedron, angles 83 to 97°]", "C": "3 O at 1.28 Å and 1 Rb at 3.15 Å", "O1": "1 C at 1.28 Å, 1 Sc at 2.06 Å (C–O–Sc 138°) and 1 Rb at 2.81 Å", "O2": "1 C at 1.28 Å, 1 Sc at 2.14 Å (C–O–Sc 146°) and 2 Rb at 2.98 and 3.09 Å", "O3": "1 C at 1.28 Å, 1 Sc at 2.11 Å (C–O–Sc 139°) and 2 Rb at 2.90 and 3.58 Å"}, "shortest_distances_of_other_pairs_Å": {"Rb–Rb": 3.97}, "lowest_mixture_of_other_formulas": [{"formula": "Sc2(CO3)3", "space_group": "I2_13", "share_of_atoms": 0.467, "formation_energy_eV_per_atom": -2.26, "structure_is_by_analogy": true}, {"formula": "Rb2C2O5", "space_group": "P2_1", "share_of_atoms": 0.45, "formation_energy_eV_per_atom": -1.755, "structure_is_from": "our own calculations"}, {"formula": "Sc2O3", "space_group": "Ia-3", "share_of_atoms": 0.083, "formation_energy_eV_per_atom": -3.857, "structure_is_from": "the Materials Project"}], "energy_above_that_mixture_meV_per_atom": -88}, "notes_on_the_results": {"notes": ["Through its 6 O, Sc shares corners with 6 C. Through its 3 O, C shares corners with 3 Sc. That count leaves out Rb.", "The crystal lies 11 meV per atom above another structure of this formula, one from our own calculations in space group R-3. That structure has a formation energy of −2.265 eV per atom and 13.6 Å³ per atom, and is listed with 10 atoms in its primitive cell. On its own mesh of k-points, that structure's gap is 4.0 eV in r²SCAN.", "The relaxed crystal is itself among the listed phases, one from Alexandria.", "No moments survive from a start with parallel spins.", "The band gap is indirect, from Γ to the zone-boundary point k = (0, 1, 0). The least direct gap lies at the zone-boundary point k = (0, 1, 0). Here k is in the reciprocal axes of the conventional cell."]}, "run_times": {"relaxation_and_ground_state": ["The learned potential PET-MAD, first guess at the structure, which DFT may not use (20 atoms): 9 s on 4 vCPUs (AMD EPYC).", "r²SCAN single point (20 atoms, 45 k-points, spin-polarised): 10 s on 4 vCPUs (AMD EPYC).", "r²SCAN single point (20 atoms, 160 k-points): 17 s on 16 vCPUs (Intel Xeon).", "r²SCAN relaxation (20 atoms, 45 k-points, 6 steps): 13 s on 16 vCPUs (Intel Xeon).", "r²SCAN single point with band energies, 2 runs (20 atoms, 45 k-points): 7 s (bands at 89 k-points) and 9 s (bands at 40 k-points) on 16 vCPUs.", "r²SCAN single point with band energies (20 atoms, 45 k-points, bands at 11 k-points): 7 s on 4 vCPUs (AMD EPYC).", "Together these used 14 vCPU-minutes."]}}